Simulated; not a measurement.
{"material": "amorphous SiO₂/largely crystalline HfO₂ with an oxide layer of 75% Ti and 25% Tc", "family": "dipole layers between amorphous silica and largely crystalline hafnia", "design": {"dopant": "Tc", "codopant": "Ti", "share": 75}, "added_cations_1e14_per_cm2": {"Tc": 1.81, "Ti": 5.44}, "method": "Learned potentials made this structure. NEP89 quenched the two films, and PET-MAD relaxed them, and then, with every mass set to 25 u, melted the middle of the stack at 5000 K, held it at 3200 K for 4.5 ps, cooled it to 1400 K in 9 ps and then to 100 K, and relaxed it. r²SCAN at 500 eV (PAW, Γ point, dipole correction) then relaxed it for up to 12 steps, towards 0.12 eV/Å. Atoms tagged 0 stayed where the potentials put them, and those tagged 2 moved as one body. The undoped stacks' and crystalline oxides' values were calculated beforehand in the DFT code, with the same PAW files. A threshold shift is the vacuum step of a blank, which is the same stack with a layer of HfO₂, less this stack's. In trials with Tc alone, no chain of bonds joined the silica to the hafnia in 8 of 11 cells. The shift of such a cell is that of two separate faces with the oxide between them, and not of a bonded gate stack.", "check_against_measurements": "This method missed its check: for six elements, differences between mean shifts were 0.32 V off, where 0.25 was allowed and predicting no change gives 0.44. That supports a large change's direction, and not its size. The other quantities are unchecked. No measured shift was compared for Tc. Measured with Ti alone, in other stacks: about +0.25 V for 1 nm of its oxide (Maeng et al., Applied Physics Letters 96, 082905, 2010).", "limits": "There is no silicon channel, gate metal or fixed charge, and the layer was put at the interface by hand. The potentials have no explicit long-range electrostatics. PET-MAD's energies favour large dipoles more than r²SCAN's do, so it probably exaggerates differences between layers. The slab's free faces can set its gap. The melt's height is fixed by an assumed volume for each oxide, which the added thickness mostly repeats.", "note": "This is one small glass. Its step scatters from glass to glass by 0.6 to 1.2 V, depending on the layer, so only the mean of many is a prediction. A state's shares are as the DFT code divides it among the atoms, and another division would give other shares.", "zero_of_the_shifts": "The blank only adds HfO₂ to HfO₂, which should shift nothing, yet its vacuum step lies 0.26 ± 0.05 V from that of the stack with no layer, for an unknown cause. So the zero of these shifts is unsure by about that much, and those from the blank were mostly more negative than the measured ones.", "threshold_shift_of_all_cells_V": {"mean": -0.349, "standard_error": 0.079, "cells": 114, "mean_from_the_stack_with_no_layer": -0.101}, "r2SCAN": {"vacuum_step_hafnia_less_silica_eV": -3.013, "slab_gap_eV": 0.868, "highest_filled_state_shares": {"O": 0.94, "Si": 0.04, "Hf": 0.0, "Ti": 0.01, "Tc": 0.0}, "lowest_empty_state_shares": {"O": 0.49, "Si": 0.01, "Hf": 0.0, "Ti": 0.02, "Tc": 0.48}, "threshold_shift_V": 1.723, "largest_force_left_eV_per_angstrom": 0.081, "dopants": {"Tc": {"effective_coordination_number": 3.89, "oxygen_bond_angstrom": 1.709, "share_of_its_oxygens_on_Si": 0.12, "share_of_its_oxygens_on_Hf": 0.25}, "Ti": {"effective_coordination_number": 4.22, "oxygen_bond_angstrom": 1.854, "share_of_its_oxygens_on_Si": 0.09, "share_of_its_oxygens_on_Hf": 0.7}}, "Si_O_Si_bridges": 47, "oxygens_on_one_Si": 3, "O_O_bonds": 0}, "structure_from_the_learned_potentials": {"cell_angstrom": [10.5, 10.5, 30.0], "elements": "O Si O Si O O O Si Si Si Si O O O O O O O Si O O O O O O O O Si Si O O O Si Si Si Si O O O O O Si O Si Si O O Si O O O Si Si Si O O Si O O O O O O O O O O Si Si O O Si O O O Hf Hf O O O O Hf Hf O O Hf O O O Hf Hf O Hf O O O O O O Hf Hf Hf O Hf Hf O O O O O O O O O Hf Hf Hf O O O O Hf Hf O O O Hf O O Hf O Hf Hf O Hf O O O O Hf O O O O Ti Ti O O O Ti O O O O Tc O O O O O O Ti Ti O O Ti Tc O O O O", "tags": "000111001000100001110011001000101100001100001110000111111100111110111110122111221122221221111121112222111211111111122221222222111121212122122222111111111111111111111111111", "positions_angstrom": [[5.39, 8.342, 5.916], [2.246, 3.444, 6.0], [2.34, 6.485, 7.984], [3.579, 8.906, 11.012], [9.1, 5.29, 10.739], [6.329, 9.232, 12.83], [1.194, 2.421, 5.283], [0.856, 8.887, 6.499], [7.749, 4.62, 10.161], [4.861, 2.137, 6.615], [2.404, 6.354, 6.355], [0.125, 1.775, 7.608], [9.736, 9.366, 10.4], [1.341, 10.381, 6.061], [5.27, 7.155, 8.232], [6.27, 3.005, 6.627], [5.158, 4.375, 8.475], [3.041, 3.768, 10.01], [2.027, 1.176, 11.129], [5.758, 6.648, 12.999], [3.773, 2.955, 5.708], [7.704, 4.504, 8.51], [8.743, 10.298, 12.678], [3.949, 5.173, 11.78], [3.962, 6.274, 5.986], [1.108, 8.76, 8.096], [2.49, 8.042, 10.2], [6.443, 4.4, 7.48], [5.823, 9.786, 6.53], [7.312, 9.922, 5.941], [7.366, 10.402, 10.516], [1.628, 7.661, 5.76], [5.516, 5.331, 12.078], [6.364, 2.705, 11.671], [0.986, 2.712, 8.588], [5.941, 8.342, 9.088], [6.418, 5.698, 6.487], [5.719, 9.681, 8.159], [3.114, 10.46, 11.006], [0.311, 8.721, 12.831], [4.353, 1.982, 8.166], [0.433, 1.247, 6.104], [5.031, 0.62, 6.056], [8.786, 10.09, 6.494], [10.093, 9.92, 11.876], [5.059, 8.618, 10.398], [3.789, 8.421, 12.552], [1.553, 7.498, 8.998], [9.752, 8.802, 6.231], [9.444, 0.815, 5.642], [1.853, 4.984, 5.665], [2.674, 4.081, 11.764], [0.152, 5.138, 10.296], [5.206, 8.14, 13.335], [0.697, 0.572, 11.899], [2.561, 2.408, 12.0], [7.192, 10.406, 12.146], [5.231, 2.549, 10.536], [0.121, 3.906, 9.235], [8.699, 10.322, 8.109], [7.551, 8.186, 9.29], [6.474, 5.483, 10.74], [6.014, 3.905, 12.73], [0.392, 6.606, 9.634], [1.508, 1.613, 9.668], [2.088, 3.343, 7.599], [1.216, 4.828, 11.463], [8.371, 9.589, 9.52], [4.369, 3.198, 9.303], [7.7, 3.132, 10.841], [6.573, 1.343, 12.516], [5.295, 6.881, 6.63], [8.57, 7.531, 14.63], [7.778, 0.547, 24.713], [7.45, 9.297, 22.9], [4.906, 5.81, 20.588], [7.06, 0.612, 18.908], [0.851, 7.495, 21.092], [10.219, 0.552, 24.662], [4.921, 9.304, 22.704], [5.868, 7.332, 17.447], [1.67, 0.534, 19.031], [1.088, 4.047, 23.189], [2.527, 4.046, 24.715], [4.968, 7.552, 24.662], [8.924, 5.797, 24.289], [9.218, 4.856, 18.608], [7.778, 4.047, 24.717], [2.201, 2.297, 22.901], [10.013, 2.559, 20.597], [7.223, 7.782, 19.128], [0.81, 9.002, 19.026], [2.449, 4.049, 19.086], [5.83, 0.58, 21.068], [2.528, 0.546, 24.715], [1.026, 7.749, 15.437], [6.133, 3.902, 20.905], [0.378, 0.585, 20.841], [7.45, 2.299, 22.902], [3.672, 5.797, 24.29], [3.673, 9.296, 24.289], [6.338, 4.049, 23.19], [5.326, 1.597, 18.806], [10.205, 5.72, 20.494], [10.029, 9.058, 20.54], [2.2, 9.297, 22.9], [3.07, 9.795, 19.837], [3.641, 4.229, 20.753], [5.873, 9.332, 18.964], [0.918, 4.04, 21.069], [8.218, 2.152, 19.632], [0.597, 2.924, 18.824], [4.026, 3.52, 17.943], [6.71, 3.754, 17.868], [4.682, 2.383, 20.567], [1.087, 0.547, 23.189], [8.924, 2.298, 24.29], [10.219, 4.053, 24.659], [10.173, 2.304, 22.705], [8.27, 9.63, 19.717], [7.779, 7.547, 24.714], [1.088, 7.548, 23.187], [8.923, 9.297, 24.289], [2.528, 7.546, 24.713], [10.172, 9.306, 22.703], [10.172, 5.806, 22.704], [4.769, 9.269, 20.65], [9.652, 2.711, 16.349], [6.17, 7.651, 21.007], [5.302, 5.214, 17.39], [2.2, 5.796, 22.9], [2.341, 7.612, 19.191], [6.338, 7.547, 23.189], [3.662, 7.474, 20.727], [6.337, 0.547, 23.188], [8.86, 4.208, 20.97], [7.451, 5.796, 22.903], [10.219, 7.552, 24.66], [6.576, 5.803, 19.316], [3.673, 2.296, 24.291], [4.923, 2.303, 22.706], [4.968, 4.051, 24.662], [4.969, 0.549, 24.661], [4.922, 5.806, 22.705], [4.759, 8.683, 16.698], [3.013, 4.052, 15.255], [8.921, 7.276, 20.238], [4.258, 5.278, 15.747], [9.886, 5.498, 15.99], [9.444, 0.898, 16.592], [3.937, 2.482, 15.468], [2.537, 4.245, 13.586], [10.344, 0.567, 17.998], [2.322, 9.937, 14.494], [0.87, 9.133, 14.515], [2.787, 2.034, 19.95], [2.549, 1.041, 17.357], [4.988, 10.489, 16.682], [10.169, 10.193, 15.238], [8.551, 7.576, 17.421], [1.247, 5.835, 19.084], [7.585, 4.089, 19.378], [10.429, 3.998, 17.303], [7.116, 5.593, 15.949], [7.765, 0.535, 17.073], [4.194, 1.634, 17.047], [8.519, 6.56, 15.994], [3.856, 5.862, 18.781], [3.191, 8.246, 17.495], [1.653, 4.201, 16.766], [4.916, 8.285, 14.919]]}, "structure_after_r2SCAN": {"cell_angstrom": [10.5, 10.5, 30.0], "elements": "O Si O Si O O O Si Si Si Si O O O O O O O Si O O O O O O O O Si Si O O O Si Si Si Si O O O O O Si O Si Si O O Si O O O Si Si Si O O Si O O O O O O O O O O Si Si O O Si O O O Hf Hf O O O O Hf Hf O O Hf O O O Hf Hf O Hf O O O O O O Hf Hf Hf O Hf Hf O O O O O O O O O Hf Hf Hf O O O O Hf Hf O O O Hf O O Hf O Hf Hf O Hf O O O O Hf O O O O Ti Ti O O O Ti O O O O Tc O O O O O O Ti Ti O O Ti Tc O O O O", "tags": "000111001000100001110011001000101100001100001110000111111100111110111110122111221122221221111121112222111211111111122221222222111121212122122222111111111111111111111111111", "positions_angstrom": [[5.39, 8.342, 5.916], [2.246, 3.444, 6.0], [2.34, 6.485, 7.984], [3.574, 8.921, 10.985], [9.106, 5.288, 10.746], [6.362, 9.273, 12.778], [1.194, 2.421, 5.283], [0.856, 8.887, 6.499], [7.767, 4.625, 10.143], [4.861, 2.137, 6.615], [2.404, 6.354, 6.355], [0.125, 1.775, 7.608], [9.756, 9.394, 10.373], [1.341, 10.381, 6.061], [5.27, 7.155, 8.232], [6.27, 3.005, 6.627], [5.158, 4.375, 8.475], [3.051, 3.783, 9.969], [2.04, 1.207, 11.118], [5.818, 6.684, 12.895], [3.773, 2.955, 5.708], [7.704, 4.504, 8.51], [8.8, 10.293, 12.688], [3.97, 5.215, 11.713], [3.962, 6.274, 5.986], [1.108, 8.76, 8.096], [2.478, 8.045, 10.206], [6.443, 4.4, 7.48], [5.823, 9.786, 6.53], [7.312, 9.922, 5.941], [7.411, 10.466, 10.516], [1.628, 7.661, 5.76], [5.532, 5.358, 12.009], [6.374, 2.725, 11.661], [0.986, 2.712, 8.588], [5.941, 8.342, 9.088], [6.418, 5.698, 6.487], [5.719, 9.681, 8.159], [3.101, 10.469, 11.019], [0.458, 8.729, 12.662], [4.353, 1.982, 8.166], [0.433, 1.247, 6.104], [5.031, 0.62, 6.056], [8.786, 10.09, 6.494], [10.132, 9.957, 11.83], [5.055, 8.635, 10.391], [3.796, 8.42, 12.524], [1.553, 7.498, 8.998], [9.752, 8.802, 6.231], [9.444, 0.815, 5.642], [1.853, 4.984, 5.665], [2.698, 4.112, 11.665], [0.148, 5.153, 10.271], [5.255, 8.159, 13.228], [0.693, 0.645, 11.899], [2.592, 2.443, 11.965], [7.248, 10.451, 12.138], [5.224, 2.548, 10.546], [0.121, 3.906, 9.235], [8.699, 10.322, 8.109], [7.546, 8.206, 9.33], [6.492, 5.495, 10.686], [6.018, 3.944, 12.696], [0.37, 6.621, 9.615], [1.528, 1.619, 9.656], [2.088, 3.343, 7.599], [1.234, 4.857, 11.418], [8.374, 9.609, 9.515], [4.383, 3.19, 9.289], [7.704, 3.142, 10.827], [6.634, 1.385, 12.533], [5.295, 6.881, 6.63], [8.845, 7.427, 14.221], [7.928, 0.467, 24.336], [7.6, 9.217, 22.522], [5.072, 5.73, 20.209], [7.209, 0.543, 18.497], [1.012, 7.436, 20.717], [10.369, 0.472, 24.285], [5.071, 9.224, 22.326], [6.065, 7.231, 17.163], [1.847, 0.473, 18.669], [1.238, 3.967, 22.811], [2.677, 3.966, 24.338], [5.118, 7.472, 24.284], [9.074, 5.718, 23.911], [9.394, 4.748, 18.227], [7.928, 3.967, 24.34], [2.351, 2.217, 22.524], [10.157, 2.464, 20.216], [7.405, 7.696, 18.76], [0.984, 8.939, 18.654], [2.598, 3.977, 18.715], [5.999, 0.492, 20.693], [2.678, 0.466, 24.337], [1.617, 7.533, 14.975], [6.292, 3.81, 20.546], [0.55, 0.511, 20.499], [7.6, 2.219, 22.524], [3.822, 5.717, 23.912], [3.823, 9.216, 23.911], [6.488, 3.969, 22.813], [5.509, 1.582, 18.462], [10.364, 5.638, 20.125], [10.186, 9.005, 20.147], [2.35, 9.217, 22.523], [3.222, 9.777, 19.581], [3.813, 4.156, 20.378], [6.011, 9.258, 18.549], [1.068, 3.952, 20.7], [8.353, 2.066, 19.264], [0.749, 2.837, 18.475], [4.187, 3.482, 17.542], [6.904, 3.7, 17.455], [4.839, 2.312, 20.216], [1.237, 0.468, 22.812], [9.074, 2.218, 23.913], [10.369, 3.973, 24.282], [10.323, 2.224, 22.327], [8.406, 9.552, 19.34], [7.929, 7.467, 24.337], [1.238, 7.468, 22.809], [9.073, 9.217, 23.912], [2.678, 7.466, 24.336], [10.322, 9.227, 22.326], [10.321, 5.726, 22.326], [4.939, 9.202, 20.279], [9.909, 2.542, 15.977], [6.344, 7.586, 20.624], [5.488, 5.17, 17.013], [2.35, 5.716, 22.523], [2.493, 7.53, 18.897], [6.487, 7.468, 22.812], [3.839, 7.404, 20.392], [6.487, 0.467, 22.811], [9.018, 4.129, 20.58], [7.6, 5.717, 22.525], [10.369, 7.472, 24.282], [6.77, 5.702, 18.995], [3.823, 2.216, 23.913], [5.073, 2.223, 22.329], [5.118, 3.972, 24.284], [5.119, 0.469, 24.284], [5.071, 5.726, 22.328], [4.982, 8.704, 16.559], [3.169, 4.018, 15.057], [9.114, 7.204, 19.825], [4.428, 5.278, 15.41], [10.072, 5.384, 15.618], [9.658, 0.744, 16.279], [4.1, 2.425, 15.113], [2.555, 4.292, 13.477], [10.431, 0.527, 17.788], [2.519, 10.006, 14.281], [1.207, 8.992, 14.289], [2.952, 1.986, 19.561], [2.707, 0.951, 16.992], [5.234, 10.517, 16.384], [10.458, 9.781, 15.236], [8.715, 7.485, 17.011], [1.42, 5.762, 18.758], [7.74, 3.997, 18.996], [10.57, 3.883, 16.938], [7.274, 5.569, 15.532], [7.96, 0.441, 16.685], [4.355, 1.603, 16.689], [8.719, 6.467, 15.584], [4.026, 5.804, 18.426], [3.392, 8.276, 17.278], [1.82, 4.16, 16.523], [5.011, 8.27, 14.816]]}, "run_times": ["melt and quench of 2 cells with the learned potential PET-MAD, 64 runs (171 atoms): 2,274 to 5,690 s each on 4 vCPUs (AMD EPYC, Intel Xeon).", "r²SCAN relaxation, 128 runs (171 atoms): 137 to 883 s each on 16 vCPUs (AMD EPYC, Intel Xeon).", "HSE06 single point, 3 runs (171 atoms): 1,009 to 1,162 s each on 16 vCPUs (AMD EPYC)."]}